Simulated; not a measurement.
{"formula": "YPa2S3", "space_group": "I4/mmm", "property": "band gap", "method": {"name": "HSE06, without phonons or spin–orbit coupling", "program": "dft", "known_error": "In our tests HSE06 left no gap in two magnets that are measured to have one of about 1 eV or more."}, "notes": ["The calculation keeps the crystal's symmetry, so it could miss a gap that needs orbitals or charges to order, or atoms to pair.", "The remaining notes are on the crystal's structure and ground state.", "Few compounds of Pa have been made, so a missing competing phase is likelier than usual.", "DFT can miss strong correlation in the 5f bands of protactinium, so the real states at the Fermi level may be quite different."], "caution": "Some of these results are doubtful; see the notes after them.", "values": {"band_gap_eV": 0.0, "sizes_of_the_largest_moments_within_atomic_spheres_μB": {"Pa": 0.81}}, "structure": {"cell": {"a": 3.892, "c": 16.553}, "sites": [["Y", "2a", 0, 0, 0], ["Pa", "4e", 0, 0, 0.3307], ["S", "2b", 0, 0, 0.5], ["S", "4e", 0, 0, 0.1637]], "relaxed_in": "r²SCAN", "starting_structure": "a calculated one from the Alexandria database"}, "ground_state": {"method": "r²SCAN", "program": "dft", "energy_above_hull_meV_per_atom": 0, "band_gap_eV": 0.0, "band_gap_with_spin_orbit_eV": 0.0, "magnetic_order": "ferromagnetic", "kind_of_order_is_decided_in_this_method": false}, "notes_on_the_results": {"notes": ["Neither spin has a gap at the Fermi level in HSE06.", "HSE06's state is the lower of two that were found with the d or f orbitals filled differently, by 12 meV per atom.", "HSE06's run for the gap ends with other moments than the ground state's: the net moment per formula unit goes from 0.59 to 2.04 μB.", "The remaining notes are on the crystal's structure and ground state.", "The magnetic order is undecided, since the lowest states are too close to rank with confidence. DFT often gives a metal weak moments that the real one lacks, so this one's may not be real.", "The moments vanish in a run with spin–orbit coupling, so the magnetic order that is given may exist only without it."]}, "run_times": {"this_property": ["HSE06 single point with band energies, 2 runs (6 atoms, 147 k-points, bands at 9 k-points, spin-polarised): 3.8 to 3.9 min each on 16 vCPUs (Intel Xeon).", "PBEsol+U single point, 3 runs (6 atoms, 25 k-points, spin-polarised): 5 to 10 s each on 4 vCPUs (Intel Xeon), summing to 23 s.", "PBEsol+U search for the lowest filling of the orbitals (6 atoms, 25 k-points, spin-polarised, light settings): 14 s on 4 vCPUs (Intel Xeon).", "Together these used 2.1 vCPU-hours."]}}